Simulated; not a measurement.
{"formula": "KAg2ScCl6", "space_group": "R3", "property": "effective masses", "method": {"name": "r²SCAN+rVV10 without spin–orbit coupling or phonons, as the bare bands' conductivity masses, averaged over each edge's carriers at 300 K", "program": "The DFT code and BoltzTraP2 26.3.1"}, "notes": ["A carrier's mass is the harmonic mean over directions.", "The distance to the next band is the least at one k-point, among the states within 0.1 eV of the edge.", "Coordinates of k are in the reciprocal axes of the conventional cell.", "The remaining notes are on the crystal's structure and ground state.", "r²SCAN+rVV10 puts Cu's and Ag's filled d levels too high, so such a compound's gap is typically 1 to 2 eV too narrow, and can close."], "caution": "Some of these results are doubtful; see the notes after them.", "values": {"electron_mass_mₑ": 8.6, "electron_masses_by_direction_mₑ": {"in the ab plane": 6.5, "along c": 25}, "electron_density_of_states_mass_mₑ": 14, "effective_density_of_conduction_states_at_300_K_per_cm3": 1.3e+21, "conduction_bottom_at": "zone-boundary point k = (0.5, 0, 0.5)", "distance_to_the_next_conduction_band_eV": 0.02, "hole_mass_mₑ": 2.1, "hole_masses_by_direction_mₑ": {"in the ab plane": 2.5, "along c": 1.7}, "hole_density_of_states_mass_mₑ": 7.6, "effective_density_of_valence_states_at_300_K_per_cm3": 5.2e+20, "valence_top_at": "zone-boundary point k = (0, 0.5, 1)", "distance_to_the_next_valence_band_eV": 0.0}, "structure": {"cell": {"a": 6.856, "c": 18.675}, "sites": [["K", "3a", 0, 0, 0], ["Ag", "3a", 0, 0, 0.189], ["Ag", "3a", 0, 0, 0.7115], ["Sc", "3a", 0, 0, 0.517], ["Cl", "9b", 0.0008, 0.3064, 0.4433], ["Cl", "9b", 0.0738, 0.714, 0.2662]], "relaxed_in": "r²SCAN+rVV10", "starting_structure": "a calculated one from the Alexandria database"}, "ground_state": {"method": "r²SCAN+rVV10", "program": "dft", "energy_above_hull_meV_per_atom": 40, "magnetic_order": "none"}, "notes_on_the_results": {"notes": ["HSE06 puts the conduction bottom at Γ, so the electrons' masses may differ from these."], "on_the_method": {"known_error": "We have no test on bands as narrow as its electrons', whose masses depend strongly on the functional, and whose real carriers often hop as small polarons, while in our tests the holes' masses of nine semiconductors were 13% off HSE06's."}}, "run_times": {"this_property": ["r²SCAN+rVV10 single point with band energies, 2 runs (10 atoms, 50 k-points): 11 s (bands at 3 k-points) and 24 s (bands at 40 k-points) on 4 vCPUs (Intel Xeon).", "r²SCAN+rVV10 single point with band energies, 4 runs (10 atoms, 50 k-points): from 21 s (bands at 270 k-points) to 43 s (bands at 320 k-points) on 16 vCPUs (Intel Xeon), summing to 2.1 min.", "BoltzTraP2, band interpolation and Boltzmann transport (10 atoms, 6 bands, 565 irreducible k-points): 34 s on 4 vCPUs (AMD EPYC).", "Together these used 38 vCPU-minutes."]}}